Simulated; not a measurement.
{"formula": "Sc3Sn", "space_group": "P6_3/mmc", "property": "a calculation that gave no result", "of": {"calculation": "magnetocrystalline anisotropy", "settings": {"functional": "r2SCAN", "self-consistent": false}}, "method": {"name": "magnetocrystalline anisotropy, for the crystal as relaxed in r²SCAN", "program": "dft"}, "notes": ["The remaining notes are on the crystal's structure and ground state.", "r²SCAN can give a metal moments that are too large, or that the real one lacks, and can choose the wrong order."], "caution": "The crystal's structure or ground state is in some doubt; see the notes after the results.", "structure": {"cell": {"a": 6.364, "c": 5.197}, "sites": [["Sc", "6h", 0.8309, 0.6618, 0.25], ["Sn", "2c", "1/3", "2/3", 0.25]], "relaxed_in": "r²SCAN", "starting_structure": "a calculated one from the Materials Project"}, "ground_state": {"method": "r²SCAN", "program": "dft", "energy_above_hull_meV_per_atom": 0, "magnetic_order": "ferromagnetic"}, "notes_on_the_results": {"notes": ["The anisotropy is not settled, since the spins' response to spin–orbit coupling could not be solved.", "The remaining notes are on the crystal's structure and ground state.", "Learned potentials relaxed some other structures of this formula and put them higher, and DFT didn't calculate them, so one may still be lower."]}, "run_times": {"this_calculation": ["r²SCAN single point with force-theorem magnetic anisotropy, stopped by an error (8 atoms, 252 k-points, spin-polarised): 16 s on 16 vCPUs (AMD EPYC)."]}}